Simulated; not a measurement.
{"formula": "MgTi2", "space_group": "Cmcm", "property": "electric field gradients and quadrupole couplings", "method": {"name": "r²SCAN", "program": "dft", "known_error": "In our tests on 74 crystals, none a known magnet or with a U, 83 quadrupole couplings lay typically 10% from the measured ones, but small ones can be far off, and in four salts with nearly degenerate d orbitals Fe's Mössbauer splittings were mostly 1.6 to 3 times too large."}, "notes": ["The gradients are for atoms at rest. Vzz is the tensor's principal value of largest size. A coupling is the size of eQVzz/h, for the isotope's tabulated quadrupole moment Q (Stone, IAEA, INDC(NDS)-0833, 2021). A site's number counts its element's sites in the structure's order.", "The gradients are those of the magnetic state, whose order, uneven filling of the orbitals or slight distortion can give a site a gradient or an asymmetry that the structure's symmetry forbids. Where it makes a site's atoms differ, the largest is given. An NQR line leaves out the hyperfine field of that order, which would split it.", "The remaining notes are on the crystal's structure and ground state.", "r²SCAN can give a metal moments that are too large, or that the real one lacks, and can choose the wrong order."], "caution": "Some of these results are doubtful; see the notes after them.", "structure": {"cell": {"a": 2.877, "b": 16.264, "c": 4.829}, "sites": [["Mg", "4c", 0, 0.0507, 0.25], ["Ti", "4c", 0, 0.3709, 0.25], ["Ti", "4c", 0, 0.7212, 0.25]], "relaxed_in": "r²SCAN", "starting_structure": "a calculated one from the Open Quantum Materials Database"}, "values": {"sites": {"Mg": {"Vzz_1e21_V_per_m2": 0.9, "asymmetry": 0.74, "isotope": "25Mg", "quadrupole_coupling_size_MHz": 4.35, "highest_NQR_line_MHz": 1.2}, "Ti1": {"Vzz_1e21_V_per_m2": 2.35, "asymmetry": 0.25, "Vzz_axis": "along c", "isotope": "49Ti", "quadrupole_coupling_size_MHz": 14.1, "highest_NQR_line_MHz": 2.99}, "Ti2": {"Vzz_1e21_V_per_m2": 2.22, "asymmetry": 0.82, "Vzz_axis": "along b", "isotope": "49Ti", "quadrupole_coupling_size_MHz": 13.3, "highest_NQR_line_MHz": 2.64}}}, "ground_state": {"method": "r²SCAN", "program": "dft", "energy_above_hull_meV_per_atom": 71, "magnetic_order": "antiferromagnetic"}, "notes_on_the_results": {"notes": ["At Mg, a coarser mesh of k-points may change the gradient by up to a quarter, or by 0.04 × 10²¹ V/m² where it is small.", "Where the asymmetry is near 1, Vzz's sign and axis say little.", "The remaining notes are on the crystal's structure and ground state.", "Another structure of this formula, one built by analogy with a form of Ti₂Zn, in space group I4/mmm, lies 39 meV per atom below the crystal.", "In its magnetic order, a distortion shifts atoms by up to 0.02 Å, which is averaged out in the structure that is given."]}, "run_times": {"this_property": ["r²SCAN single point with electric field gradients, 2 runs (12 atoms, spin-polarised): 40 s (900 k-points) and 61 s (480 k-points) on 16 vCPUs."]}}